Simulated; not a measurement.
{"formula": "Cs2PbF6", "space_group": "P-3m1", "property": "refractive index and optical absorption", "method": {"name": "r²SCAN by independent particles, moved to HSE06's gap, without excitons, local fields, phonons or spin–orbit coupling", "program": "dft", "known_error": "In our tests on 54 crystals with direct gaps over 1.2 eV, it missed the refractive index measured below the gap by 3% on average, while Abbe numbers were about a quarter too high, and absorption near the edge was often only half the measured."}, "notes": ["If p, d or f levels of Pb form a band edge, spin–orbit coupling mixes them, which can brighten a weak or forbidden transition, though not one that parity forbids, and can shrink the spread between polarisations.", "The onsets rest on HSE06's gap, which is too narrow in such halides, and leave out excitons, which lower a real edge and so take back part of that error. In our tests on five, that gap lay from 1.5 eV under the measured edge of absorption to 0.3 above it.", "The remaining notes are on the crystal's structure and ground state.", "The gap of a halide in r²SCAN is typically 25 to 35% too narrow, by our tests."], "caution": "The crystal's structure or ground state is in some doubt; see the notes after the results.", "structure": {"cell": {"a": 6.429, "c": 5}, "sites": [["Cs", "2d", "1/3", "2/3", 0.2964], ["Pb", "1a", 0, 0, 0], ["F", "6i", 0.1569, 0.8431, 0.7743]], "relaxed_in": "r²SCAN", "starting_structure": "a calculated one, made by putting other elements into a structure from the Materials Project or the Crystallography Open Database and relaxing it with the learned potential PET-OMat"}, "values": {"refractive_index_at_long_wavelengths": 1.55, "electronic_permittivity": 2.41, "refractive_index_at_589_nm": 1.57, "refractive_index_at_589_nm_by_polarisation": {"across c": 1.57, "along c": 1.55}, "birefringence_at_long_wavelengths": 0.019, "birefringence_at_589_nm": 0.019, "abbe_number": 53, "onset_of_direct_absorption_at_1_per_μm_eV": 5.82, "onset_above_band_gap_eV": 0.02, "onset_of_direct_absorption_at_10_per_μm_eV": 6.1, "direct_absorption_at_589_nm_per_μm": 0, "efficiency_of_an_ideal_solar_cell_0.5_μm_thick_by_direct_absorption_percent": 0.0}, "ground_state": {"method": "r²SCAN", "program": "dft", "energy_above_hull_meV_per_atom": 0, "magnetic_order": "none"}, "notes_on_the_results": {"notes": ["Every transition is moved up by 1.20 eV, which makes the least direct gap 5.80 eV, as in HSE06. That is also its band gap.", "The transition across r²SCAN's least direct gap, at Γ, is weak: its Kane energy 2|p|²/m is 1.00 eV, as a mean over polarisations (0.00 across c and 3.0 along c). That is summed over the 6 transitions within about 0.03 eV of the lowest. The first transition at that point whose mean Kane energy is 1 eV or more lies 0.20 eV higher.", "Some polarisation reaches 1 per μm at 5.80 eV, and at 5.96 eV all of them do, a spread of 0.16 eV. By axis, it is first reached at 5.96 eV across c and 5.80 eV along c.", "Up to 13 eV, the mean ε₂, smoothed by 0.1 eV, has peaks of 1.7 at 6.5 eV, 5.1 at 8.2 eV, 0.12 at 9.9 eV and 2.1 at 11.3 eV.", "The remaining notes are on the crystal's structure and ground state.", "Learned potentials relaxed some other structures of this formula and put them higher, and DFT didn't calculate them, so one may still be lower."]}, "run_times": {"this_property": ["HSE06 single point with band energies (9 atoms, 36 k-points, bands at 3 k-points): 6 s on 16 vCPUs (AMD EPYC).", "r²SCAN single point with independent-particle optics (9 atoms, 150 k-points, 72 bands, k·p interpolation between the k-points): 17 s on 4 vCPUs (Intel Xeon).", "r²SCAN single point with independent-particle optics (9 atoms, 150 k-points, 1 k-point for the optics, 21 empty bands): 13 s on 4 vCPUs (Intel Xeon).", "Together these used 3.6 vCPU-minutes."]}}